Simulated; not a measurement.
{"formula": "C5H3NO5", "space_group": "C2/c", "property": "orbital make-up of the electronic states", "method": {"name": "r²SCAN+rVV10, with Löwdin's projections of the states", "program": "our DFT code", "known_error": "In our tests on 61 crystals, our DFT code and VASP agreed within 0.05 eV on a centre and 1 point on a share nine times in ten, but another choice of orbitals often changes a share by 10 to 60% of itself, and typically moves a centre by 0.1 eV, or by 0.3 for an early metal's d and 0.7 for a metal's p."}, "notes": ["Our DFT code projects the states on free atoms' orbitals, made orthogonal by Löwdin's method, and our own script averages over energy, so counts and shares are approximate.", "A shell's centre is the mean energy of the middle 80% of its filled states, over all its element's atoms, and its marks are the means around their 10% and 90% points. Its count includes its share of the bonds, so a formally empty shell has one too.", "Energies are from the valence-band top, and states are counted down to −12 eV. A shell may have gaps between its marks, so its centre is a mean and needn't be a level. Weight in a distant band can pull a mark far out, and the centre too.", "The shares of the highest filled and the lowest empty state are means over any states that are degenerate with them. Those within 0.3 eV can differ, since a flatter band nearby can outweigh that state.", "The rest of the states lies in shells that aren't named, such as most elements' outer s, or in no orbital, as between the atoms.", "The remaining notes are on the crystal's structure and ground state.", "In a crystal of molecules, the gap in r²SCAN+rVV10 was typically 35 to 45% narrower than by G₀W₀ in our tests."], "caution": "Some of these results are doubtful; see the notes after them.", "values": {"filled_shells": {"C 2p": {"electrons_per_atom": 2.4, "centre_eV": -4.86, "lower_mark_eV": -9.4, "upper_mark_eV": -0.6}, "H 1s": {"electrons_per_atom": 0.6, "centre_eV": -6.55, "lower_mark_eV": -10.2, "upper_mark_eV": -4.3}, "O 2p": {"electrons_per_atom": 4.4, "centre_eV": -3.9, "lower_mark_eV": -8.6, "upper_mark_eV": -1.1}, "N 2p": {"electrons_per_atom": 1.8, "centre_eV": -7.59, "lower_mark_eV": -8.3, "upper_mark_eV": -6.0}}, "shares_within_0.3_eV_of_the_valence_band_top_percent": {"C 2p": 75, "O 2p": 24, "the rest": 1}, "shares_within_0.3_eV_of_the_conduction_band_bottom_percent": {"O 2p": 49, "C 2p": 28, "N 2p": 21, "the rest": 3}, "shares_of_the_highest_filled_state_percent": {"C 2p": 78, "O 2p": 21, "the rest": 1}, "shares_of_the_lowest_empty_state_percent": {"O 2p": 49, "C 2p": 27, "N 2p": 21, "the rest": 2}}, "structure": {"cell": {"a": 21.139, "b": 5.628, "c": 10.333, "beta": 108.18}, "sites": [["C", "8f", 0.0561, 0.2263, 0.1071], ["C", "8f", 0.0995, 0.398, 0.198], ["C", "8f", 0.1259, 0.3941, 0.3372], ["C", "8f", 0.1607, 0.2916, 0.7529], ["C", "8f", 0.1661, 0.4019, 0.8738], ["H", "8f", 0.0078, 0.1473, 0.9243], ["H", "8f", 0.1177, 0.2593, 0.4043], ["H", "8f", 0.195, 0.3436, 0.9741], ["O", "8f", 0.0379, 0.2787, 0.9776], ["O", "8f", 0.0403, 0.0454, 0.157], ["O", "8f", 0.1205, 0.4076, 0.6447], ["O", "8f", 0.1773, 0.0118, 0.6078], ["O", "8f", 0.23, 0.018, 0.3252], ["N", "8f", 0.1912, 0.0825, 0.7261]], "relaxed_in": "r²SCAN+rVV10", "starting_structure": "a measured one from the Crystallography Open Database"}, "ground_state": {"method": "r²SCAN+rVV10", "program": "our DFT code", "energy_above_hull_meV_per_atom": 466, "magnetic_order": "none"}, "notes_on_the_results": {"notes": ["What a shell has below the lowest energy that is counted, as in the 2s bands of N, O and F, is left out, so its count can be short. That limit may run through a band here, so the marks and centres of H 1s may depend on it.", "The remaining notes are on the crystal's structure and ground state.", "Its volume ends 5% smaller than in the measured structure from which it began. The calculation leaves out thermal and zero-point expansion."]}, "run_times": {"this_property": ["Our DFT code, r²SCAN+rVV10 single point with density of states (56 atoms, 75 k-points, 600-point k-mesh for the density of states): 3.0 min on 16 vCPUs (AMD EPYC)."]}}